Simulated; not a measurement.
{"formula": "Y6P2TeS3", "space_group": "C2/m", "property": "optical response and colour of a metal", "method": {"name": "r²SCAN", "program": "dft", "known_error": "In our tests on 21 metals, its reflectance near 633 nm missed the measured one by 4 percentage points in the median, but by 19 to 28 in copper, TiN and AuAl₂, and in an earlier test by 38 in VN."}, "notes": ["The spectrum is that of independent particles, without local fields or spin–orbit coupling. The free electrons' damping isn't calculated, but taken as 0.1 eV. The transitions between bands are smeared by 0.1 eV, and their lifetimes, which would smooth peaks and dips, are left out.", "A reflectance is a flat surface's at normal incidence, and the colour is that of its mirror reflection in daylight. They and ε are means over polarisations. The film is free-standing and has that mean ε, and the sunlight is AM1.5G. The sphere is far smaller than the wavelength, and a value for a range is a mean over photon energy. The dip is the lowest clear local minimum from 390 to 750 nm, and its place is only rough.", "The lowest plasmon is taken as the first energy at which ε₁ rises through zero with an ε₂ under 2, or under 5 if that zero is sharp. The strongest peak of energy loss can lie far higher."], "structure": {"cell": {"a": 17.492, "b": 4.017, "c": 8.091, "beta": 102.58}, "sites": [["Y", "4i", 0.1697, 0, 0.5777], ["Y", "4i", 0.1769, 0, 0.1038], ["Y", "4i", 0.4947, 0, 0.7198], ["P", "4i", 0.3325, 0, 0.6647], ["Te", "2a", 0, 0, 0], ["S", "2c", 0, 0, 0.5], ["S", "4i", 0.3373, 0, 0.165]], "relaxed_in": "r²SCAN", "starting_structure": "a calculated one from the Alexandria database"}, "values": {"unscreened_plasma_energy_of_free_electrons_eV": 3.34, "least_unscreened_plasma_energy_over_polarisations_eV": 2.56, "polarisation_of_plasmon_and_onset": "in the direction in which the crystal conducts best", "lowest_plasmon_eV": 2.1, "interband_onset_eV": null, "width_of_clear_window_above_plasmon_eV": 0.0, "reflectance_percent": {"450 nm": 17, "550 nm": 12, "633 nm": 37, "650 nm": 43}, "permittivity_at_633_nm": {"ε1": -0.95, "ε2": 2.9}, "dip_in_reflectance": {"wavelength_nm": 530, "reflectance_percent": 12}, "interband_ε2": {"0.5 eV": 67, "0.75 eV": 32, "1 eV": 12, "1.25 eV": 5.9, "1.5 eV": 4.5, "2 eV": 2.7, "3 eV": 3.5, "5 eV": 7.0}, "plasmonic_quality_−ε1/ε2_at_633_nm": 0.33, "colour_CIELAB": {"L*": 48, "a*": 27, "b*": 0, "C*": 27}, "sunlight_absorbed_by_an_opaque_piece_percent": 48, "daylight_through_a_10_nm_film_percent": 78, "width_of_hyperbolic_range_eV": 0.0, "absorption_of_a_small_sphere_in_water_um2_per_um3": {"400 to 700 nm": 22, "700 to 1350 nm": 19}, "mean_interband_ε2_from_800_to_2500_nm": 20}, "ground_state": {"method": "r²SCAN", "program": "dft", "energy_above_hull_meV_per_atom": 49, "magnetic_order": "none"}, "notes_on_the_results": {"notes": ["The free electrons' plasma energy is 3.34 eV (4.1 along b, 3.2 at 17° from a and 2.6 at 29° from c). The plasmon is given for light polarised in the direction in which the crystal conducts best. With the transitions between bands, the lowest plasmon lies at 2.10 eV, where that polarisation's ε₁ rises through zero and ε₂, with the free electrons' part, is 1.3.", "Up to 8 eV, the mean ε₂ of the transitions between bands has a local peak of 7.7 at 6.0 eV. For light polarised in the direction in which the crystal conducts best, the ε₂ of the transitions between bands is already over 1 at 0.3 eV, the lowest energy that is looked at, so no onset is given. It is over 1 at the plasmon, so no clear window, in which it would stay under 1, opens there.", "At 633 nm, by axis, ε is −1.3 + 1.5i along b, −0.86 + 5.1i at 24° from c and −0.65 + 2.0i at 12° from a. Depending on the polarisation, the reflectance runs from 30 to 45%, a contrast of 15 points.", "Between 0.5 and 5 eV, a small sphere of it in water absorbs with its most prominent peak at 1.77 eV, where its cross-section for each volume is 76 μm² per μm³ and ε is −3.6 + 1.7i for the polarisation that absorbs most. The sphere's plasmon needs ε₁ near −3.5 and a small ε₂.", "From 6.99 eV to 7.48 eV, ε₁ is negative for one polarisation and positive for another, and that is the widest of several such stretches. But to count as hyperbolic it has to be larger in size than ε₂ in both, and no such range is 0.05 eV wide. Within that stretch it comes nearest at 7.16 eV, where ε is −0.41 + 6.9i along b and 0.77 + 7.0i at 36° from a."]}, "run_times": {"this_property": ["r²SCAN single point with independent-particle optics (12 atoms, 240 k-points, 120-point k-mesh for the optics, 165 bands, k·p interpolation between the k-points): 59 s on 16 vCPUs (AMD EPYC)."]}}